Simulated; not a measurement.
{"formula": "MnNiZnGa", "space_group": "F-43m", "property": "relaxed structure and formation energy", "method": {"name": "r²SCAN", "program": "dft", "known_error": "On magnetic metals in our tests, it missed measured formation enthalpies by 0.08 eV per atom and volumes by 2% on average. Its competing phases and elements may have used any of our builds. Put on one zero, their energies agreed within 0.13 meV per atom in nine of ten, but about one magnetic run in fifty ended in another state."}, "notes": ["A learned potential took the relaxation's first steps, and DFT finished it. No distortion of lower symmetry was looked for, except any that an order of spins or orbitals brings, so the crystal may be unstable against one.", "The hull is built from a list of measured and predicted phases of these elements, in the same method. Most of those were relaxed by a learned potential and then loosely by DFT, which in a few left the potential's cell as it was.", "In our tests the cohesive energies of 22 transition metals missed by 0.4 eV per atom on average, and a compound carries its elements' errors in proportion.", "The states at the Fermi level are averaged over about 0.1 eV.", "Our list of phases has no other structure of this formula, so none was compared.", "r²SCAN can give a metal moments that are too large, or that the real one lacks, and can choose the wrong order."], "structure": {"cell": {"a": 5.916}, "sites": [["Mn", "4a", 0, 0, 0], ["Ni", "4b", 0.5, 0.5, 0.5], ["Zn", "4c", 0.25, 0.25, 0.25], ["Ga", "4d", 0.75, 0.75, 0.75]], "relaxed_in": "r²SCAN", "before_relaxation": {"source": "a calculated one from the Open Quantum Materials Database", "space_group": "F-43m", "cell": {"a": 5.927}, "sites": [["Mn", "4a", 0, 0, 0], ["Ni", "4b", 0.5, 0.5, 0.5], ["Zn", "4c", 0.25, 0.25, 0.25], ["Ga", "4d", 0.75, 0.75, 0.75]]}}, "values": {"formation_energy_eV_per_atom": -0.233, "energy_above_hull_meV_per_atom": 64, "cohesive_energy_eV_per_atom": 3.28, "band_gap_eV": 0.0, "states_at_fermi_level_per_eV_per_atom": 0.39, "unenhanced_sommerfeld_coefficient_mJ_per_K2_per_mol_of_atoms": 0.91, "density_g_per_cm3": 7.98, "volume_Å3_per_atom": 12.94, "magnetic_order": "ferromagnetic", "kind_of_order_is_decided_in_this_method": true, "net_moment_μB_per_formula_unit": 4.04, "dimensions_of_bonding": 3, "is_polar": false, "nearest_neighbours_Å": {"Mn–Zn": 2.56, "Ni–Ga": 2.56, "Ni–Zn": 2.56}, "neighbours": {"Mn": "4 Zn at 2.56 Å, 4 Ga at 2.56 Å and 6 Ni at 2.96 Å", "Ni": "4 Zn at 2.56 Å, 4 Ga at 2.56 Å and 6 Mn at 2.96 Å", "Zn": "4 Mn at 2.56 Å, 4 Ni at 2.56 Å and 6 Ga at 2.96 Å", "Ga": "4 Ni at 2.56 Å, 4 Mn at 2.56 Å and 6 Zn at 2.96 Å"}, "lowest_mixture_of_other_formulas": [{"formula": "MnNiGa", "space_group": "P6_3/mmc", "share_of_atoms": 0.614, "formation_energy_eV_per_atom": -0.367, "structure_is_from": "the Materials Project"}, {"formula": "Ni2Zn11", "space_group": "I-43m", "share_of_atoms": 0.295, "formation_energy_eV_per_atom": -0.168, "structure_is_from": "the Materials Project"}, {"formula": "MnGa", "space_group": "P4/mmm", "share_of_atoms": 0.091, "formation_energy_eV_per_atom": -0.236, "structure_is_from": "the Materials Project"}], "energy_above_that_mixture_meV_per_atom": 64}, "notes_on_the_results": {"notes": ["The formation energy is relative to antiferromagnetic δ-Mn (lower in r²SCAN than its usual form), ferromagnetic fcc Ni, hcp Zn and α-Ga."]}, "run_times": {"relaxation_and_ground_state": ["The learned potential PET-OMat, first guess at the structure, which DFT may not use (4 atoms): 7 s on 4 vCPUs (AMD EPYC).", "r²SCAN single point, 7 runs (spin-polarised): from 9 s (4 atoms, 6×6×6 k-mesh) to 30 s (8 atoms, 768 k-points) on 4 vCPUs (Intel Xeon), summing to 1.8 min.", "r²SCAN single point, 2 runs (16 atoms, 256 k-points, spin-polarised, light settings): 15 to 24 s each on 16 vCPUs (Intel Xeon).", "r²SCAN relaxation (4 atoms, 9×9×9 k-mesh, spin-polarised, 5 steps): 15 s on 4 vCPUs (Intel Xeon).", "r²SCAN relaxation, 3 runs (spin-polarised): from 13 s (4 atoms, 16×16×16 k-mesh, 5 steps) to 46 s (8 atoms, 360 k-points, 9 steps) on 16 vCPUs (Intel Xeon), summing to 75 s.", "r²SCAN single point with band energies (4 atoms, 16×16×16 k-mesh, bands at 145 k-points, spin-polarised): 32 s on 4 vCPUs (Intel Xeon).", "Together these used 41 vCPU-minutes."]}}